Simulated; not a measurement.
{"formula": "Ni3Pt", "space_group": "Cmmm", "property": "magnetic moments under pressure", "method": {"name": "r²SCAN, from cells of slightly less and more volume with the shape and atoms relaxed, at 0 K", "program": "dft", "known_error": "In our tests of r²SCAN on three strongly magnetic metals, the net moment's fall with pressure was within 12% of the measured one in two of them, but three times too small in YFe₂, and in 29 crystals whose d ln m/d ln V was 1 or more, another meta-GGA found no magnetic order in half, and typically differed by a factor of two in the rest."}, "notes": ["The values leave out spin–orbit coupling.", "The remaining notes are on the crystal's structure and ground state.", "r²SCAN can give a metal moments that are too large, or that the real one lacks, and can choose the wrong order."], "caution": "Some of these results are doubtful; see the notes after them.", "structure": {"cell": {"a": 5.127, "b": 10.31, "c": 3.597}, "sites": [["Ni", "4e", 0.25, 0.25, 0], ["Ni", "4g", 0.2366, 0, 0], ["Ni", "4j", 0, 0.1214, 0.5], ["Pt", "4j", 0, 0.3711, 0.5]], "relaxed_in": "r²SCAN", "starting_structure": "a calculated one from the Alexandria database"}, "values": {"log_moment_slope_with_log_volume": 0.59, "hydrostatic_bulk_modulus_GPa": 225}, "ground_state": {"method": "r²SCAN", "program": "dft", "energy_above_hull_meV_per_atom": 13, "magnetic_order": "ferromagnetic"}, "notes_on_the_results": {"notes": ["With 2% less and more volume (steps of 0.02 in ln V), and the shape and atoms relaxed, in the same magnetic order, the pressure changes by +4.74 and −4.26 GPa, which is a bulk modulus of 225 GPa. Each 1% of volume changes a by 0.29%, b by 0.37% and c by 0.34%.", "The integral of the spin density's size, which is 0.83 μB per atom, changes by −1.23% when squeezed and by +1.12% when stretched, so d ln m/d ln V is 0.59. The net moment changes by −0.025 and +0.021 μB per formula unit.", "Its elastic constants didn't settle whether the structure is mechanically stable, and these results are for it with its symmetry kept.", "The remaining notes are on the crystal's structure and ground state.", "The crystal lies 13 meV per atom above another structure of this formula, one from the Materials Project in space group Pm-3m."]}, "run_times": {"this_property": ["r²SCAN relaxation in a fixed cell, 8 runs (8 atoms, 896 k-points, spin-polarised): from 20 s (1 step) to 43 s (4 steps) on 16 vCPUs (AMD EPYC), summing to 4.8 min."]}}